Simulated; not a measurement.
{"formula": "Cs6TlTe4", "space_group": "P6_3mc", "property": "electric field gradients and quadrupole couplings", "method": {"name": "r²SCAN+rVV10", "program": "dft", "known_error": "In our tests on 74 crystals, none a known magnet or with a U, 83 quadrupole couplings lay typically 10% from the measured ones, but small ones can be far off, and in four salts with nearly degenerate d orbitals Fe's Mössbauer splittings were mostly 1.6 to 3 times too large."}, "notes": ["The gradients are for atoms at rest. Vzz is the tensor's principal value of largest size. A coupling is the size of eQVzz/h, for the isotope's tabulated quadrupole moment Q (Stone, IAEA, INDC(NDS)-0833, 2021). A site's number counts its element's sites in the structure's order.", "Spin–orbit coupling is left out, which can move the gradients at and beside Tl and Te. In our tests it moved some heavy elements' by next to nothing, and Bi's in Bi₂Se₃ by over half.", "We haven't compared a gradient at Tl with measurement, so the known error doesn't cover it.", "The gradients are those of the magnetic state, whose order, uneven filling of the orbitals or slight distortion can give a site a gradient or an asymmetry that the structure's symmetry forbids. Where it makes a site's atoms differ, the largest is given. An NQR line leaves out the hyperfine field of that order, which would split it.", "The remaining notes are on the crystal's structure and ground state.", "r²SCAN+rVV10 can choose the wrong magnetic order, or give one to a crystal that really has none."], "caution": "Some of these results are doubtful; see the notes after them.", "values": {"sites": {"Cs1": {"Vzz_1e21_V_per_m2": 3.74, "asymmetry": 0.68, "Vzz_axis": "at 74° to its shortest bond (to Te)", "isotope": "133Cs", "quadrupole_coupling_size_MHz": 0.31, "highest_NQR_line_MHz": 0.063}, "Cs2": {"Vzz_1e21_V_per_m2": 7.98, "asymmetry": 0.87, "Vzz_axis": "at 69° to its shortest bond (to Te)", "isotope": "133Cs", "quadrupole_coupling_size_MHz": 0.662, "highest_NQR_line_MHz": 0.13}, "Tl": {"Vzz_1e21_V_per_m2": -2.2, "asymmetry": 0.0}, "Te1": {"Vzz_1e21_V_per_m2": 24.1, "asymmetry": 0.0}, "Te2": {"Vzz_1e21_V_per_m2": 28.0, "asymmetry": 0.07}}}, "structure": {"cell": {"a": 12.342, "c": 8.128}, "sites": [["Cs", "6c", 0.1526, 0.8474, 0], ["Cs", "6c", 0.4864, 0.5136, 0.2625], ["Tl", "2b", "1/3", "2/3", 0.6143], ["Te", "2b", "1/3", "2/3", -0.0086], ["Te", "6c", 0.1904, 0.8096, 0.5255]], "relaxed_in": "r²SCAN+rVV10", "starting_structure": "a guess, made by putting other elements into another crystal's structure, and relaxing or resizing it with learned potentials"}, "ground_state": {"method": "r²SCAN+rVV10", "program": "dft", "energy_above_hull_meV_per_atom": 12, "magnetic_order": "ferromagnetic", "kind_of_order_is_decided_in_this_method": false}, "notes_on_the_results": {"notes": ["Where the asymmetry is near 1, Vzz's sign and axis say little.", "The remaining notes are on the crystal's structure and ground state.", "The crystal's relaxation moved far from the starting structure.", "The magnetic order is undecided, since a rougher run with opposed spins, which are slight within the atomic spheres, ended near or below parallel spins and wasn't followed up.", "The ground state's band edges weren't searched for again with spin–orbit coupling, so its gap with that may be too wide.", "In r²SCAN+rVV10, a gap as narrow as this crystal's is often half the real one, or less."]}, "run_times": {"this_property": ["r²SCAN+rVV10 single point with electric field gradients (22 atoms, 45 k-points, spin-polarised): 2.4 min on 16 vCPUs (AMD EPYC)."]}}